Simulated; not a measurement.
{"formula": "LiCl·H2O", "space_group": "Cmcm", "property": "Seebeck coefficient against doping and temperature", "of": {"carriers": "holes"}, "method": {"name": "Boltzmann equation at a constant relaxation time, on r²SCAN's bands with spin–orbit coupling", "program": "The DFT code and BoltzTraP2 26.3.1", "known_error": "In our only tests with gaps over 1 eV in r²SCAN, on three oxides and TiCoSb, whose gaps reach 2.2 eV, it fell short of all 14 measured coefficients, typically by a third."}, "notes": ["BoltzTraP2 interpolated the bands from 156 k-points that symmetry leaves distinct, and misses further points near the edges by about 2 meV.", "Each mass is that of one parabolic band with as many holes and the same conductivity or Seebeck coefficient.", "The values without an axis are for grains of all orientations side by side.", "While one sign of carrier conducts, the coefficient depends on how the relaxation time changes with energy, and not on its length. The second set of values has scattering in proportion to the density of states, which in doped crystals missed measurements by more, nearly always falling short, and sometimes had the wrong sign.", "Doping only moves the Fermi level in the static crystal's bands, which is crude at 10²¹ per cm³. Phonon drag and polarons are left out, and whether the crystal can be so doped or so heated isn't calculated.", "The remaining notes are on the crystal's structure and ground state.", "The gap in r²SCAN is typically 20 to 30% too narrow, by our tests."], "caution": "Some of these results are doubtful; see the notes after them.", "structure": {"cell": {"a": 7.592, "b": 7.681, "c": 7.591}, "sites": [["Li", "4a", 0, 0, 0], ["Li", "4c", 0, 0.3197, 0.25], ["O", "8f", 0, 0.2652, 0.507], ["H", "16h", 0.1004, 0.3147, 0.5705], ["Cl", "8g", 0.2389, 0.0248, 0.25]], "relaxed_in": "r²SCAN", "starting_structure": "a measured one from the Crystallography Open Database"}, "values": {"net_doping_per_cm3": [1e+18, 1e+19, 1e+20, 1e+21], "seebeck_coefficient_microvolt_per_K": {"300 K": [731, 534, 340, 168], "600 K": [834, 635, 438, 245], "900 K": [881, 683, 485, 289]}, "seebeck_coefficient_with_scattering_by_density_of_states_microvolt_per_K": {"300 K": [616, 418, 228, 85], "600 K": [748, 550, 354, 171], "900 K": [820, 622, 424, 233]}, "seebeck_coefficient_by_axis_microvolt_per_K": {"a": {"300 K": [727, 529, 333, 150], "600 K": [857, 659, 462, 276], "900 K": [937, 738, 541, 347]}, "b": {"300 K": [720, 522, 329, 159], "600 K": [819, 621, 423, 230], "900 K": [861, 663, 464, 268]}, "c": {"300 K": [768, 570, 376, 196], "600 K": [859, 661, 463, 268], "900 K": [901, 703, 504, 307]}}, "conductivity_over_relaxation_time_1e18_per_ohm_m_s": {"300 K": [0.01, 0.1, 1.0, 9.1], "600 K": [0.0073, 0.073, 0.72, 6.8], "900 K": [0.0057, 0.057, 0.56, 5.4]}, "conductivity_over_relaxation_time_by_axis_1e18_per_ohm_m_s": {"a": {"300 K": [0.0026, 0.026, 0.26, 2.2], "600 K": [0.0018, 0.018, 0.18, 1.7], "900 K": [0.0017, 0.017, 0.17, 1.7]}, "b": {"300 K": [0.022, 0.22, 2.1, 18], "600 K": [0.014, 0.14, 1.4, 13], "900 K": [0.0099, 0.099, 0.98, 9.3]}, "c": {"300 K": [0.0069, 0.069, 0.69, 7.1], "600 K": [0.0062, 0.062, 0.62, 6.1], "900 K": [0.0054, 0.054, 0.54, 5.3]}}, "fermi_level_below_the_valence_band_top_eV": {"300 K": [-0.15, -0.09, -0.03, 0.05], "600 K": [-0.37, -0.25, -0.13, -0.01], "900 K": [-0.62, -0.44, -0.26, -0.08]}, "conductivity_mass_in_electron_masses": {"300 K": [2.7, 2.7, 2.8, 3.1], "600 K": [3.9, 3.9, 3.9, 4.1], "900 K": [5.0, 5.0, 5.0, 5.2]}, "seebeck_mass_in_electron_masses": {"300 K": [6.3, 6.3, 6.5, 7.2], "600 K": [7.0, 7.0, 7.0, 7.0], "900 K": [6.7, 6.7, 6.7, 6.7]}, "highest_power_factor_over_relaxation_time_1e10_W_per_m_K2_s": {"300 K": 26, "600 K": 41, "900 K": 45}, "doping_at_that_power_factor_per_cm3": {"300 K": 1e+21, "600 K": 1e+21, "900 K": 1e+21}, "seebeck_coefficient_at_that_power_factor_microvolt_per_K": {"300 K": 168, "600 K": 245, "900 K": 289}, "gap_of_these_bands_eV": 6.15}, "ground_state": {"method": "r²SCAN", "program": "dft", "energy_above_hull_meV_per_atom": 0, "magnetic_order": "none"}, "notes_on_the_results": {"notes": ["The bands have a gap of 6.15 eV, against a gap of 6.17 eV without spin–orbit coupling.", "Within 0.3 eV of their top, the valence bands have maxima at Γ (one valley), at the zone-boundary point k = (0, 1, 0) (one valley, 0.03 eV lower), at Γ (one valley, 0.05 eV lower), at the zone-boundary point k = (0, 1, 0.5) (one valley, 0.08 eV lower) and further off at other points. Here k is in the reciprocal axes of the conventional cell. Valleys with a barrier of under 15 meV between them count as one.", "The highest power factor is sought among the dopings of 10¹⁷ to 10²¹ per cm³ that give the coefficient the carriers' own sign, and leave the Fermi level within 0.5 eV of the gap. At 300, 600 and 900 K it is still rising at one of those limits."]}, "run_times": {"this_property": ["r²SCAN+SOC single point with band energies, 3 runs (20 atoms, 36 k-points): from 9 s (bands at 42 k-points) to 19 s (bands at 117 k-points) on 16 vCPUs (AMD EPYC), summing to 37 s.", "BoltzTraP2, band interpolation and Boltzmann transport (20 atoms, 14 bands, 156 irreducible k-points): 5 s on 4 vCPUs (AMD EPYC).", "BoltzTraP2, band interpolation and search for valleys (20 atoms, 14 bands, 156 irreducible k-points): 3 s on 4 vCPUs (AMD EPYC).", "Together these used 10 vCPU-minutes."]}}